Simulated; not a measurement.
{"formula": "FeSO4·H2O", "space_group": "C2/c", "property": "the elastic constants, and the bulk, shear and Young's moduli, in HSE06", "method": {"name": "small strains in HSE06, starting from the crystal as relaxed in HSE06", "program": "dft", "run_in": "HSE06", "as_run": ["The DFT code strained the relaxed crystal in HSE06. Its stresses aren't corrected for its coarse k-mesh, since we make no such correction for a magnetic insulator."], "by_quantity": ["bulk modulus: HSE06, Hill's mean"], "in_general": "The crystal is relaxed in HSE06, with D3 dispersion if its ground state is in HSE06+D3 or has layers, chains or molecules, and strained slightly along each independent direction, in its magnetic order. Each cell's atoms are relaxed on a coarse k-mesh, and r²SCAN's change of stress on a fine one corrects for that, except in magnetic, correlated or nearly gapless insulators. The moduli are Hill's means at 0 K. The DFT code relaxes the crystal and each strained cell's atoms, and gives the stresses. Our own scripts combine them and fit the constants."}, "notes": ["The DFT code strained the relaxed crystal in HSE06. Its stresses aren't corrected for its coarse k-mesh, since we make no such correction for a magnetic insulator."], "values": {"bulk_modulus_in_HSE06_in_GPa": 48, "shear_modulus_in_HSE06_in_GPa": 25, "Young's_modulus_in_HSE06_in_GPa": 64}, "structure": {"cell": {"a": 6.928, "b": 7.79, "c": 7.705, "beta": 115.36}, "sites": [["Fe", "4c", 0.25, 0.25, 0], ["H", "8f", 0.0877, 0.037, 0.709], ["S", "4e", 0, 0.4157, 0.25], ["O", "4e", 0, 0.8895, 0.25], ["O", "8f", 0.0209, 0.3093, 0.1031], ["O", "8f", 0.192, 0.4724, 0.8389]], "relaxed_in": "HSE06", "starting_structure": "a measured one from the Crystallography Open Database"}, "notes_on_the_results": {"notes": ["Elastic constants in GPa (atoms relaxed under strains of about 1%, x along a and y in the plane of a and b): C₁₁ = 117, C₁₂ = 55.6, C₁₃ = 29.4, C₂₂ = 67.8, C₂₃ = 24.1, C₃₃ = 65.2, C₄₄ = 24.5, C₅₅ = 31.7, C₆₆ = 31.5, C₁₅ = −21.6, C₂₅ = −7.0, C₃₅ = −4.5, C₄₆ = 1.9.", "A polycrystal, by Hill's mean: bulk modulus 47.9 GPa, shear modulus 25.2 GPa, Young's modulus 64.4 GPa, Poisson's ratio 0.28."]}, "run_times": {"this_calculation": ["HSE06 relaxation in a fixed cell for the elastic constants, 9 runs (36 atoms, 20 k-points, spin-polarised): from 78 s (5 steps) to 4.5 min (7 steps) on 16 vCPUs, summing to 21 min."]}}